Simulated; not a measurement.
{"formula": "La5Rh4", "space_group": "Pnma", "property": "surface energy and work function", "of": {"face": "(0 1 0)", "termination": "Rh, with La at 0.81 Å beneath it as cut"}, "method": {"name": "r²SCAN on a slab", "program": "dft", "known_error": "In our r²SCAN tests, work functions were 0.2 eV too low on average and up to 0.7 (37 faces of 16 crystals), and five elements' mean surface energies within 21% of measurement; compounds' are untested."}, "notes": ["The surface stress is rough: in our test on one face of a metal, it went from 0.8 to 1.9 N/m with the mesh and the thickness.", "The cut breaks 20.4 La–Rh (2.89 to 3.35 Å), 10.2 La–La (3.71 to 3.94 Å) and 3.4 Rh–Rh (3.09 Å) bonds per nm², for the two new faces together.", "The slab is bare and stoichiometric. A learned potential (PET-OMat) chose its cut and starting positions, from which r²SCAN relaxed it. A reconstruction may have been missed, and no other thickness was tried."], "values": {"surface_energy_J_per_m2": 0.89, "work_function_eV": 3.32, "tensile_surface_stress_averaged_over_directions_N_per_m": -0.8, "outer_atoms_move_out_from_slab_middle_A": {"Rh": -0.5}}, "structure": {"cell": {"a": 7.585, "b": 15.257, "c": 7.737}, "sites": [["La", "4c", 0.1841, 0.25, 0.0277], ["La", "8d", 0.0156, 0.5896, 0.6825], ["La", "8d", 0.1629, 0.623, 0.1658], ["Rh", "4c", 0.0306, 0.25, 0.6117], ["Rh", "4c", 0.2879, 0.25, 0.3587], ["Rh", "8d", 0.1869, 0.0365, 0.9667]], "relaxed_in": "r²SCAN", "starting_structure": "a calculated one from the Materials Project", "slab": {"atoms": 36, "thickness_A": 15.3, "surface_cell": {"a": 7.59, "b": 7.74, "gamma": 90.0}}}, "ground_state": {"method": "r²SCAN", "program": "dft", "energy_above_hull_meV_per_atom": 27, "magnetic_order": "none"}, "run_times": {"this_property": ["The learned potential PET-OMat, first guess at the structure, which DFT may not use (36 atoms): 13 s on 4 vCPUs (AMD EPYC).", "The learned potential PET-OMat, screening and relaxations of candidate slabs, 4 runs (at most 112 atoms): from 96 s (1 face) to 11 min (12 faces) on 16 vCPUs, summing to 17 min.", "r²SCAN relaxation in a fixed cell, 3 runs (cell with vacuum): from 66 s (36 atoms, 25 k-points, 5 steps) to 4.0 min (72 atoms, 15 k-points, 8 steps) on 16 vCPUs (AMD EPYC), summing to 8.3 min.", "r²SCAN single point, 6 runs: from 42 s (36 atoms, 56 k-points, cell with vacuum) to 4.1 min (72 atoms, 28 k-points, cell with vacuum) on 16 vCPUs, summing to 13 min.", "Together these used 10 vCPU-hours.", "These runs were for 3 cuts of its faces together."]}}